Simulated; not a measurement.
{"formula": "Ti9Cr4Ni", "space_group": "P6_3/mmc", "property": "relaxed structure and formation energy", "method": {"name": "r²SCAN", "program": "dft", "known_error": "On magnetic metals in our tests, it missed measured formation enthalpies by 0.08 eV per atom and volumes by 2% on average. Its competing phases and elements may have used any of our builds. Put on one zero, their energies agreed within 0.13 meV per atom in nine of ten, but about one magnetic run in fifty ended in another state."}, "notes": ["A learned potential took the relaxation's first steps, and DFT finished it. No distortion of lower symmetry was looked for, except any that an order of spins or orbitals brings, so the crystal may be unstable against one.", "The hull is built from a list of measured and predicted phases of these elements, in the same method. Most of those were relaxed by a learned potential and then loosely by DFT, which in a few left the potential's cell as it was.", "In our tests the cohesive energies of 22 transition metals missed by 0.4 eV per atom on average, and a compound carries its elements' errors in proportion.", "The states at the Fermi level are averaged over about 0.1 eV.", "A label such as Ti1 counts that element's sites, in the structure's order.", "Our list of phases has no other structure of this formula, so none was compared.", "r²SCAN puts the magnetic metals Cr, Fe and Co too low in energy beside many of their compounds, so one that has been made can seem unstable, most of all where that element is among its competing phases. In our tests, the formation energies of CoSb, Co₂P, Zr₂Co, HfCo₂, FeGe, FeSi and Cr₃Si lay about 0.1 to 0.2 eV per atom above measured ones, but those of Pt's alloys with Cr or Fe (CrPt₃, FePt, FePt₃ and Fe₃Pt) lay about as far below.", "r²SCAN can give a metal moments that are too large, or that the real one lacks, and can choose the wrong order."], "structure": {"cell": {"a": 8.097, "c": 7.702}, "sites": [["Ti", "6h", 0.5409, 0.0818, 0.25], ["Ti", "12k", 0.1995, 0.399, 0.0549], ["Cr", "2a", 0, 0, 0], ["Cr", "6h", 0.8869, 0.7738, 0.25], ["Ni", "2c", "1/3", "2/3", 0.25]], "relaxed_in": "r²SCAN", "before_relaxation": {"source": "a guess, made by putting other elements into a known structure and scaling its cell", "space_group": "P6_3/mmc", "cell": {"a": 8.162, "c": 7.887}, "sites": [["Ti", "6h", 0.5417, 0.0834, 0.25], ["Ti", "12k", 0.1999, 0.3998, 0.0572], ["Cr", "2a", 0, 0, 0], ["Cr", "6h", 0.8884, 0.7768, 0.25], ["Ni", "2c", "1/3", "2/3", 0.25]]}}, "values": {"formation_energy_eV_per_atom": -0.003, "energy_above_hull_meV_per_atom": 57, "cohesive_energy_eV_per_atom": 4.34, "band_gap_eV": 0.0, "states_at_fermi_level_per_eV_per_atom": 0.95, "unenhanced_sommerfeld_coefficient_mJ_per_K2_per_mol_of_atoms": 2.23, "density_g_per_cm3": 5.3, "volume_Å3_per_atom": 15.62, "magnetic_order": "ferrimagnetic", "kind_of_order_is_decided_in_this_method": true, "net_moment_μB_per_formula_unit": 1.52, "dimensions_of_bonding": 3, "is_polar": false, "nearest_neighbours_Å": {"Ti–Ni": 2.4, "Cr–Cr": 2.49, "Ti–Cr": 2.64}, "neighbours": {"Ti1": "2 Cr at 2.68 Å, 1 Ni at 2.91 Å and 10 Ti (8 at 2.97 and 2 at 3.05 Å)", "Ti2": "1 Ni at 2.40 Å, 4 Cr (1 at 2.64, 1 at 2.83 and 2 at 2.86 Å) and 9 Ti at 2.92 to 3.25 Å", "Cr1": "6 Cr at 2.49 Å and 6 Ti at 2.83 Å [icosahedron]", "Cr2": "4 Cr (2 at 2.49 and 2 at 2.75 Å) and 8 Ti (2 at 2.64, 2 at 2.68 and 4 at 2.86 Å) [icosahedron]", "Ni": "9 Ti (6 at 2.40 and 3 at 2.91 Å)"}, "lowest_mixture_of_other_formulas": [{"formula": "Ti", "share_of_atoms": 0.5}, {"formula": "Cr", "share_of_atoms": 0.286}, {"formula": "Ti2Ni", "space_group": "Fd-3m", "share_of_atoms": 0.214, "formation_energy_eV_per_atom": -0.28, "structure_is_from": "the Materials Project"}], "energy_above_that_mixture_meV_per_atom": 57}, "notes_on_the_results": {"notes": ["The formation energy is relative to ω-Ti (lower in r²SCAN than its usual form), antiferromagnetic bcc Cr and ferromagnetic fcc Ni."]}, "run_times": {"relaxation_and_ground_state": ["The learned potential PET-OMat, first guess at the structure, which DFT may not use (28 atoms): 8 s on 4 vCPUs (AMD EPYC).", "r²SCAN single point (28 atoms, 3×3×3 k-mesh, spin-polarised): 3.6 min on 4 vCPUs (Intel Xeon).", "r²SCAN single point, 3 runs (28 atoms, spin-polarised, light settings): from 3.1 min to 9.5 min (both of those: 5×5×5 k-mesh) on 16 vCPUs (Intel Xeon), summing to 22 min.", "r²SCAN relaxation, 6 runs: from 35 s (28 atoms, 5×5×5 k-mesh, 6 steps) to 6.3 min (28 atoms, 5×5×5 k-mesh, spin-polarised, 8 steps) on 16 vCPUs, summing to 16 min.", "r²SCAN single point (28 atoms, 5×5×5 k-mesh, light settings): 18 s on 4 vCPUs (Intel Xeon).", "r²SCAN single point, 30 runs (spin-polarised): from 8 s to 4.8 min (both of those: 28 atoms, 5×5×5 k-mesh, light settings) on 16 vCPUs, summing to 51 min.", "r²SCAN single point with band energies (28 atoms, 252 k-points, bands at 68 k-points, spin-polarised): 64 s on 16 vCPUs (Intel Xeon).", "Together these used 24 vCPU-hours."]}}